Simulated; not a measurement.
{"formula": "TaIr5Al4", "space_group": "P4/mmm", "property": "Mössbauer parameters", "of": {"nucleus": "193Ir"}, "method": {"name": "r²SCAN", "program": "dft", "known_error": "These runs use's own PAW data, which differ from the ground state's."}, "notes": ["Spin–orbit coupling is left out, which can move the gradients at and beside Ta and Ir. In our tests it moved some heavy elements' by next to nothing, and Bi's in Bi₂Se₃ by over half.", "The line was fitted to shifts from −2.26 to +0.26 mm/s, so one outside that range may be further off."], "values": {"sites": {"Ir1": {"isomer_shift_mm_per_s": -0.38, "quadrupole_splitting_mm_per_s": 1.1, "Vzz_1e21_V_per_m2": 7.1, "asymmetry": 0, "Vzz_axis": "along c"}, "Ir2": {"isomer_shift_mm_per_s": 0.34, "quadrupole_splitting_mm_per_s": 0.17, "Vzz_1e21_V_per_m2": 1.07, "asymmetry": 0, "Vzz_axis": "along c"}, "Ir3": {"isomer_shift_mm_per_s": -0.41, "quadrupole_splitting_mm_per_s": 1.0, "Vzz_1e21_V_per_m2": 6.45, "asymmetry": 0, "Vzz_axis": "along c"}}, "mean_isomer_shift_mm_per_s": -0.1}, "structure": {"cell": {"a": 2.938, "c": 16.06}, "sites": [["Ta", "1a", 0, 0, 0], ["Ir", "1d", 0.5, 0.5, 0.5], ["Ir", "2h", 0.5, 0.5, 0.1191], ["Ir", "2h", 0.5, 0.5, 0.3113], ["Al", "2g", 0, 0, 0.2129], ["Al", "2g", 0, 0, 0.4047]], "relaxed_in": "r²SCAN", "starting_structure": "a calculated one from the Alexandria database"}, "ground_state": {"method": "r²SCAN", "program": "dft", "energy_above_hull_meV_per_atom": 0, "magnetic_order": "none"}, "notes_on_the_results": {"notes": ["The parameters are for atoms at rest. Velocities are for the γ ray of 73 keV. The splitting has the sign of eQVzz, for the ground level's tabulated quadrupole moment Q of +751 mb (Stone, IAEA, INDC(NDS)-0833, 2021). A site's number counts its element's sites in the structure's order.", "By Löwdin's projections in the DFT code, Ir1's d orbitals hold 8.19 electrons, and dxy + dx²−y² − (dxz + dyz)/2 − dz² is +0.01, with z along the axis of Vzz; Ir2's d orbitals hold 8.06 electrons, and dxy + dx²−y² − (dxz + dyz)/2 − dz² is −0.06, with z along the axis of Vzz; Ir3's d orbitals hold 8.20 electrons, and dxy + dx²−y² − (dxz + dyz)/2 − dz² is −0.02, with z along the axis of Vzz. These counts move charge from anions to cations, so they compare only between sites with like neighbours, and to about 0.03 electron. A positive imbalance makes Vzz more positive, but uneven p orbitals, which aren't counted, often outweigh it.", "The isomer shift is against Ir metal, from the density at the nucleus by a straight line that is fitted to the measured shifts of 7 sites. So few sites make the known error itself unsure, and five of them are complex ions, which we calculated in salts of our own choice."]}, "run_times": {"this_property": ["r²SCAN single point with electric field gradients (10 atoms, 2,904 k-points): 65 s on 4 vCPUs (Intel Xeon).", "r²SCAN single point with electric field gradients on a coarser k-mesh as a check (10 atoms, 1,350 k-points): 85 s on 4 vCPUs (Intel Xeon).", "r²SCAN single point (10 atoms, 676 k-points): 19 s on 4 vCPUs (AMD EPYC).", "Together these used 11 vCPU-minutes."]}}